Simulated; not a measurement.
{"film": "amorphous GeS₂", "guest": "Zn", "charge": "0", "method": "Plane-wave PAW DFT in our DFT code, at Γ, in fixed periodic cells with one added atom of the guest. Many starts were proposed by a learned potential, and r²SCAN found every structure here, with a cutoff of 330 eV, coarse grids and a held total spin. Energies are single points at those structures, with a free spin and the program's search for lower electronic states, in r²SCAN, r²SCAN+rVV10 and PBEsol at 570 eV, and in HSE06 and DD-PBE0 at 510 eV. (The cutoffs are smooth, and the program's warnings quote their upper ends, 10% higher.) Another method may prefer another site, spin or path than r²SCAN's. DD-PBE0 is PBE0 with 1/ε∞ of exact exchange, here 0.23. A full shell with a wide gap was tested for a magnetic state only in r²SCAN. There is no spin–orbit coupling, and no thermal or zero-point term. A cell's highest filled and lowest empty Kohn–Sham levels are given where they lie at the guest, shifted for its images, which can put them outside the gap.", "cells": "The film is modelled by 6 periodic cells, with no surface, which were chosen from 10 for a low energy and a wide gap. First a learned NEP potential quenched them from the melt at a median rate of about 0.5 K/ps under 0.3 GPa, and the learned PET-MAD-S 1.6 annealed those. r²SCAN, in an earlier build of our DFT code, then aged each by keeping whichever of over 100 local disturbances lowered it, and r²SCAN+rVV10 relaxed it to zero stress. This record uses 2 of them. ", "check_against_measurements": "This film and charge haven't been checked. In the method's main check, which it missed, singly charged ions' barriers in SiO₂ and As₂Se₃ were about a quarter too low. Six looser comparisons were from 56% too low to 31% too high, and four disputed or doubtful measurements were missed by factors of 2 to 9.", "known_errors": "Cells' barriers scatter by a median 21% of their mean. A missed chain leaves a barrier too high, and a missed site too low. Searched twice as hard from another seed, 11 barriers under 2.8 eV moved by a mean of 7% (37% at worst). Higher ones are usually too high: 11 moved by a mean of 12% (39% at worst), mostly downwards. The RPA, at r²SCAN's structures, differed from 113 full shells' barriers by a mean of 4%, and VASP's r²SCAN from 14 barriers by 1%. In cells four times as large, 9 barriers at charge +1 moved by a mean of 1.4%, and 3 other saddles weren't found again. Real films have rarer and deeper traps, and other defects, than a few small cells do.", "film_alone": {"atoms_in_a_cell": {"Ge": 34, "S": 68}, "density_g_per_cm3": 2.77, "r²SCAN_permittivity_at_Γ_as_a_median_of_three_cells": {"static": 6.29, "optical": 4.33}, "flaws_summed_over_these_cells": {"Ge with 2 bonds": 3, "Ge with 3 bonds": 2}}, "definitions": "A cell's barrier is the highest top on the lowest chain of hops found that takes the guest from its lowest site to a site at least 10 Å away, and counts from the lowest site. The search, in r²SCAN, pulled the guest from the low sites in many directions, ran elastic bands between some of them, converged the saddles that mattered, and relaxed to both sides of each. The other methods were run only at the first site and r²SCAN's one or two highest tops, so they can miss their own highest. It's that atom's own barrier, with no field and no other defect. The charge is the whole cell's, and the barrier has no correction for its images. The film's strain energy is that of its atoms as they stand, with the guest taken away, over the untouched film. Its lasting change compares the last site with the first, each emptied and relaxed. Two of the film's atoms count as bonded up to 0.33 Å over their covalent radii's sum, unless both are Si, Ge, B or P and they share two or more N, O or C neighbours. A bond is listed as broken or made only if their distance also changes by over 0.5 Å, and a metal's contacts with metals, Si or Ge aren't listed.", "this_charge's_mean_energy_over_the_stablest_at_mid-gap_eV": {"r²SCAN": 0.0, "HSE06": 0.0}, "mean_barrier_eV": {"r²SCAN": 1.8, "r²SCAN+rVV10": 1.81, "PBEsol": 1.77, "HSE06": 1.91, "DD-PBE0": 1.91}, "methods_spread_percent_of_r²SCAN's": 8, "methods_agree_on_the_cells'_order": true, "rates": {"about": "log₁₀ of the rate a second of such a move, from each method's mean barrier, with an assumed prefactor of 10¹³ a second, no field, and the film and the charge unchanged. An error of 0.2 eV is 1.5 powers of ten at 400 °C.", "100 °C": {"r²SCAN": -11.3, "r²SCAN+rVV10": -11.4, "PBEsol": -10.9, "HSE06": -12.8, "DD-PBE0": -12.8, "r²SCAN's_slowest_and_fastest_cells": [-11.9, -10.6]}, "400 °C": {"r²SCAN": -0.5, "r²SCAN+rVV10": -0.6, "PBEsol": -0.3, "HSE06": -1.3, "DD-PBE0": -1.3, "r²SCAN's_slowest_and_fastest_cells": [-0.8, -0.1]}}, "by_cell": {"cell 1": {"search": "257 pulls and 5 bands met 153 sites and 27 converged saddles, in 11,894 force calls, of which the last 4,017 gained little or nothing.", "barrier_eV": {"r²SCAN": 1.84, "r²SCAN+rVV10": 1.89, "PBEsol": 1.94, "HSE06": 1.96, "DD-PBE0": 1.97}, "r²SCAN": {"lowest_site": {"film's_bonds_changed": {"broken": {"Ge–S": 1}}, "neighbours_Å": "S 2.24, S 2.30, S 2.41, S 2.51", "guest's_Bader_charge_e": 0.95, "cell's_moment_μB": 0, "film's_strain_energy_eV": 2.23, "atoms_within_3.6_Å_of_the_guest_xyz": "S 0.21 -2.20 -0.34; S 0.82 1.79 -1.19; S 0.37 0.36 2.36; S -2.48 0.38 0.14; Ge -1.89 0.49 2.34; Ge -1.60 -2.06 -1.96; S 3.24 -1.05 -0.76"}, "highest_top": {"distance_from_the_lowest_site_Å": 5.8, "film's_bonds_changed_since_then": {"broken": {"Ge–S": 3}, "made": {"Ge–S": 2}}, "neighbours_Å": "S 2.21, S 2.33, S 2.48, Ge 2.54", "guest's_Bader_charge_e": 0.88, "cell's_moment_μB": 0, "film's_strain_energy_eV": 3.6, "atoms_within_3.6_Å_of_the_guest_xyz": "S 2.16 -0.38 -0.28; S -1.67 0.93 -1.34; S -1.67 -1.03 1.51; Ge -0.90 2.27 0.68; Ge 1.94 -1.58 -2.11"}, "hops": [{"top_eV": 1.13, "neighbours_at_the_top_Å": "S 2.18, S 2.19", "next_site_eV": 0.95, "neighbours_there_Å": "S 2.23, S 2.27, S 2.37", "guest_moves_Å": 4.2, "film's_largest_move_Å": 2.1, "lesser_sites_passed": 2}, {"top_eV": 1.19, "top_is": "the highest point of a pull or a band, as no saddle converged", "neighbours_at_the_top_Å": "S 2.22, S 2.37, S 2.49, S 2.54", "next_site_eV": 0.82, "neighbours_there_Å": "S 2.20, S 2.31, S 2.48, S 2.53", "guest_moves_Å": 1.1, "film's_largest_move_Å": 1.8}, {"top_eV": 1.1, "neighbours_at_the_top_Å": "S 2.22, S 2.23, Ge 2.53", "next_site_eV": 0.57, "neighbours_there_Å": "S 2.23, S 2.28, S 2.30, Ge 2.97", "guest_moves_Å": 2.5, "film's_largest_move_Å": 1.7, "lesser_sites_passed": 1}, {"top_eV": 1.84, "neighbours_at_the_top_Å": "S 2.21, S 2.33, S 2.48, Ge 2.54", "next_site_eV": 1.1, "neighbours_there_Å": "S 2.22, S 2.33, S 2.47, S 2.62", "guest_moves_Å": 5.0, "film's_largest_move_Å": 2.8, "lesser_sites_passed": 3}, {"top_eV": 1.75, "neighbours_at_the_top_Å": "S 2.13, S 2.24", "next_site_eV": 1.15, "neighbours_there_Å": "S 2.19, S 2.34, S 2.37", "guest_moves_Å": 2.8, "film's_largest_move_Å": 1.8, "lesser_sites_passed": 4}, {"top_eV": 1.66, "neighbours_at_the_top_Å": "S 2.22, S 2.23, S 2.50, S 2.74", "next_site_eV": 0.85, "neighbours_there_Å": "S 2.20, S 2.35, S 2.43, S 2.48", "guest_moves_Å": 3.5, "film's_largest_move_Å": 3.3, "lesser_sites_passed": 1}], "film's_bonds_changed_at_the_end": {"broken": {"Ge–S": 4}, "made": {"Ge–S": 3}}, "lasting_change_in_the_film_eV": 1.41}}, "cell 2": {"search": "226 pulls and 11 bands met 142 sites and 27 converged saddles, in 11,239 force calls, of which the last 3,846 gained little or nothing.", "barrier_eV": {"r²SCAN": 1.75, "r²SCAN+rVV10": 1.73, "PBEsol": 1.61, "HSE06": 1.85, "DD-PBE0": 1.85}, "r²SCAN": {"lowest_site": {"film's_bonds_changed": "none", "neighbours_Å": "S 2.33, S 2.35, S 2.37, S 2.45", "guest's_Bader_charge_e": 0.97, "cell's_moment_μB": 0, "film's_strain_energy_eV": 1.65, "atoms_within_3.6_Å_of_the_guest_xyz": "S -0.41 -1.64 1.60; S 2.05 0.08 -1.15; S -0.58 2.08 0.99; S -1.18 0.55 -2.08; Ge -0.79 2.66 -1.17; Ge 0.83 0.15 -3.05; Ge 2.51 2.42 -0.20"}, "highest_top": {"distance_from_the_lowest_site_Å": 7.8, "film's_bonds_changed_since_then": "none", "neighbours_Å": "S 2.29, S 2.31, S 2.38, S 2.86", "guest's_Bader_charge_e": 0.98, "cell's_moment_μB": 0, "film's_strain_energy_eV": 2.03, "atoms_within_3.6_Å_of_the_guest_xyz": "S -2.11 0.08 -0.86; S 2.13 0.89 0.01; S 0.78 -1.97 1.07; S 1.14 -0.99 -2.43; S -1.37 1.14 2.29; Ge -2.29 2.00 0.43; Ge 2.60 -0.63 1.61; Ge 1.26 -2.72 -1.04; S -2.82 -1.49 0.37"}, "hops": [{"top_eV": 1.56, "neighbours_at_the_top_Å": "S 2.20, S 2.25, S 2.54", "next_site_eV": 0.98, "neighbours_there_Å": "S 2.27, S 2.35, S 2.43, S 2.56", "guest_moves_Å": 4.5, "film's_largest_move_Å": 1.2, "lesser_sites_passed": 2}, {"top_eV": 1.75, "neighbours_at_the_top_Å": "S 2.29, S 2.31, S 2.38, S 2.86", "next_site_eV": 0.75, "neighbours_there_Å": "S 2.23, S 2.30, S 2.37, S 2.46", "guest_moves_Å": 4.8, "film's_largest_move_Å": 1.6, "lesser_sites_passed": 2}, {"top_eV": 0.99, "neighbours_at_the_top_Å": "S 2.22, S 2.26, S 2.34", "next_site_eV": 0.92, "neighbours_there_Å": "S 2.23, S 2.29, S 2.37, S 2.60", "guest_moves_Å": 1.6, "film's_largest_move_Å": 1.7}], "film's_bonds_changed_at_the_end": {"broken": {"Ge–S": 1}}, "lasting_change_in_the_film_eV": 0.37}}}, "doubts": ["Some of these results are doubtful; see the notes after them."], "notes_on_the_results": {"doubts": ["At the lowest site in cell 1, the guest binds to or undoes a flaw of the cell's own (Ge with 2 bonds), which may hold some of the charge, and may be rarer in a real film.", "In cell 1 the guest leaves the film damaged, so a lower way probably exists, which may be a collective one.", "In the single step over the highest top in cell 1, one of the film's atoms moves 1.0 Å, and the guest only 0.3 Å. That may be what frees the guest, or a lower chain may avoid it."]}, "run_times": ["further relaxations at one charge, in r²SCAN at the searches' cutoff, in our DFT code, 2 runs (103 atoms): 101 to 102 s each on one H100.", "a stretch of the search for hops, in r²SCAN at the searches' cutoff, in our DFT code, 2 runs (103 atoms): 1,412 to 1,482 s each on one H100.", "single points in r²SCAN, with the search for lower states, in our DFT code, 7 runs (102 to 103 atoms): 207 to 4,719 s each on 8 vCPUs (AMD EPYC 9755).", "single points in r²SCAN, then r²SCAN+rVV10, then PBEsol, with the search for lower states, in our DFT code, 6 runs (103 atoms): 147 to 314 s each on 8 vCPUs (AMD EPYC 9755).", "single points in HSE06, then DD-PBE0, with the search for lower states, in our DFT code, 6 runs (103 atoms): 18 to 49 s each on one H100.", "relaxations of the film with the guest taken out, in r²SCAN at the searches' cutoff, in our DFT code, 2 runs (102 atoms): 599 to 875 s each on 4 vCPUs (AMD EPYC 9755).", "bands that could complete a lower chain, in r²SCAN at the searches' cutoff, in our DFT code (103 atoms): 32 s on one H100."]}